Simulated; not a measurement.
{"series": "AlN with 4 Be on cation sites and 4 X on cation sites, in a cell of 48 formula units, stress-free", "what_changes": "the element X", "about": "These values are gathered from the members' own records, and the series may have further members that aren't given here. A pair of members is compared in the methods that have both. The methods disagree on it if two put it in opposite orders, each by more than any stated margin, and it's otherwise too close to tell if one is within that margin. Signs are counted likewise. A percentage is null where the mean size is within the margin. Agreement between methods doesn't show that they're right.", "quantities": [{"quantity": "the rock salt phase's energy over the wurtzite phase's, in meV per formula unit", "methods_and_checks": ["DFT, from structures that the learned potential PET-MAD proposed. Each semilocal functional has its own relaxations, and any other method is a single point on those of r²SCAN+rVV10. Rock salt's cations are always quasi-random. The nearest checks against measurements follow, for r²SCAN+rVV10. The dopant's share past which rock salt is lower than wurtzite, against where it first appears in films: 33% off on 4 values (mark 25%). This missed our marks. It's 49% against 35 to 40% in AlScN, 37% against 58% in ZnMgO, and 19% against 30% in AlCrN."], "members": [{"member": "Ti", "r²SCAN+rVV10": 250.9, "r²SCAN": 291.0, "PBEsol": 164.3, "LDA": 147.4, "HSE06": 244.8}, {"member": "Zr", "r²SCAN+rVV10": 274.6, "r²SCAN": 313.4, "PBEsol": 184.5, "LDA": 172.5, "HSE06": 263.3}, {"member": "Hf", "r²SCAN+rVV10": 264.1, "r²SCAN": 303.7, "PBEsol": 178.0, "LDA": 165.7, "HSE06": 256.0}, {"member": "Si", "r²SCAN+rVV10": 370.0, "r²SCAN": 409.3, "PBEsol": 270.0, "LDA": 257.5, "HSE06": 356.8}, {"member": "Ge", "r²SCAN+rVV10": 388.7, "r²SCAN": 428.5, "PBEsol": 296.8, "LDA": 286.1, "HSE06": 383.0}, {"member": "Sn", "r²SCAN+rVV10": 367.2, "r²SCAN": 406.5, "PBEsol": 285.8, "LDA": 276.5, "HSE06": 364.5}], "agreement": {"margin": 2.0, "all methods": {"on_each_member's_sign": {"agree": 6, "disagree": 0}, "on_each_pair's_order": {"agree": 14, "disagree": 1}}, "r²SCAN against r²SCAN+rVV10": {"on_each_member's_sign": {"agree": 6, "disagree": 0}, "on_each_pair's_order": {"agree": 15, "disagree": 0}, "mean_difference": 39.5, "mean_absolute_difference_as_percent_of_the_mean_size": 12.4, "mean_absolute_difference_in_changes_between_members_as_percent_of_their_mean_size": 0.8}, "PBEsol against r²SCAN+rVV10": {"on_each_member's_sign": {"agree": 6, "disagree": 0}, "on_each_pair's_order": {"agree": 14, "disagree": 1}, "mean_difference": -89.4, "mean_absolute_difference_as_percent_of_the_mean_size": 28.0, "mean_absolute_difference_in_changes_between_members_as_percent_of_their_mean_size": 10.4}, "LDA against r²SCAN+rVV10": {"on_each_member's_sign": {"agree": 6, "disagree": 0}, "on_each_pair's_order": {"agree": 14, "disagree": 1}, "mean_difference": -102.0, "mean_absolute_difference_as_percent_of_the_mean_size": 31.8, "mean_absolute_difference_in_changes_between_members_as_percent_of_their_mean_size": 11.4}, "HSE06 against r²SCAN+rVV10": {"on_each_member's_sign": {"agree": 6, "disagree": 0}, "on_each_pair's_order": {"agree": 14, "disagree": 1}, "mean_difference": -7.85, "mean_absolute_difference_as_percent_of_the_mean_size": 2.5, "mean_absolute_difference_in_changes_between_members_as_percent_of_their_mean_size": 6.5}}}, {"quantity": "the wurtzite phase's gap, in eV", "methods_and_checks": ["DFT, from structures that the learned potential PET-MAD proposed. Each semilocal functional has its own relaxations, and any other method is a single point on those of r²SCAN+rVV10. The gap counts a defect's level. The nearest checks against measurements follow. The HSE06 gap, against AlScN, AlBN, AlYN and ZnMgO films: 12% off on 13 values (mark 10%); the changes are 39% off; 7 of 8 go the right way. This missed our marks."], "members": [{"member": "Ti", "r²SCAN+rVV10": 2.39, "r²SCAN": 2.4, "PBEsol": 2.08, "LDA": 2.07, "HSE06": 3.29}, {"member": "Zr", "r²SCAN+rVV10": 3.07, "r²SCAN": 3.09, "PBEsol": 2.65, "LDA": 2.64, "HSE06": 3.83}, {"member": "Hf", "r²SCAN+rVV10": 3.26, "r²SCAN": 3.29, "PBEsol": 2.8, "LDA": 2.79, "HSE06": 4.02}, {"member": "Si", "r²SCAN+rVV10": 4.51, "r²SCAN": 4.52, "PBEsol": 3.78, "LDA": 4.01, "HSE06": 5.28}, {"member": "Ge", "r²SCAN+rVV10": 3.85, "r²SCAN": 3.85, "PBEsol": 3.2, "LDA": 3.42, "HSE06": 4.71}, {"member": "Sn", "r²SCAN+rVV10": 3.07, "r²SCAN": 3.08, "PBEsol": 2.52, "LDA": 2.66, "HSE06": 3.92}], "agreement": {"margin": 0.03, "all methods": {"on_each_member's_sign": {"agree": 6, "disagree": 0}, "on_each_pair's_order": {"agree": 14, "disagree": 1}}, "r²SCAN against r²SCAN+rVV10": {"on_each_member's_sign": {"agree": 6, "disagree": 0}, "on_each_pair's_order": {"agree": 14, "disagree": 0, "too_close_to_tell": 1}, "mean_difference": 0.0133, "mean_absolute_difference_as_percent_of_the_mean_size": 0.4, "mean_absolute_difference_in_changes_between_members_as_percent_of_their_mean_size": 1.4}, "PBEsol against r²SCAN+rVV10": {"on_each_member's_sign": {"agree": 6, "disagree": 0}, "on_each_pair's_order": {"agree": 14, "disagree": 0, "too_close_to_tell": 1}, "mean_difference": -0.52, "mean_absolute_difference_as_percent_of_the_mean_size": 15.5, "mean_absolute_difference_in_changes_between_members_as_percent_of_their_mean_size": 21.9}, "LDA against r²SCAN+rVV10": {"on_each_member's_sign": {"agree": 6, "disagree": 0}, "on_each_pair's_order": {"agree": 14, "disagree": 0, "too_close_to_tell": 1}, "mean_difference": -0.427, "mean_absolute_difference_as_percent_of_the_mean_size": 12.7, "mean_absolute_difference_in_changes_between_members_as_percent_of_their_mean_size": 8.2}, "HSE06 against r²SCAN+rVV10": {"on_each_member's_sign": {"agree": 6, "disagree": 0}, "on_each_pair's_order": {"agree": 14, "disagree": 0, "too_close_to_tell": 1}, "mean_difference": 0.817, "mean_absolute_difference_as_percent_of_the_mean_size": 24.3, "mean_absolute_difference_in_changes_between_members_as_percent_of_their_mean_size": 8.2}}}, {"quantity": "the barrier to uniform reversal by the layered hexagonal structure, in meV per formula unit", "methods_and_checks": ["DFT, from structures that the learned potential PET-MAD proposed. Each semilocal functional has its own relaxations, and any other method is a single point on those of r²SCAN+rVV10. A barrier is its top over the starting state, so it leaves out the larger climb from any lower structure on the way. Barriers have no measured values. The nearest checks against measurements follow, for r²SCAN+rVV10. The steepest slope of a uniform reversal's energy against its polarisation, in stress-free cells, against alloy films' coercive fields: 4.0 times as large on 9 values (mark 50%). This missed our marks. In clamped AlScN it's 6 times. Films switch by nuclei and moving walls. That slope's relative changes, against those of coercive fields: the changes are 39% off; 12 of 14 go the right way. This met our marks."], "members": [{"member": "Ti", "r²SCAN+rVV10": 159.7, "r²SCAN": 169.1, "PBEsol": 128.4, "LDA": 123.9, "HSE06": 158.3}, {"member": "Zr", "r²SCAN+rVV10": 179.8, "r²SCAN": 188.1, "PBEsol": 145.4, "LDA": 144.0, "HSE06": 174.4}, {"member": "Hf", "r²SCAN+rVV10": 175.4, "r²SCAN": 184.1, "PBEsol": 143.2, "LDA": 141.1, "HSE06": 172.4}, {"member": "Si", "r²SCAN+rVV10": 241.5, "r²SCAN": 250.5, "PBEsol": 206.2, "LDA": 204.7, "HSE06": 238.1}, {"member": "Ge", "r²SCAN+rVV10": 257.4, "r²SCAN": 266.2, "PBEsol": 224.4, "LDA": 224.7, "HSE06": 255.0}, {"member": "Sn", "r²SCAN+rVV10": 254.1, "r²SCAN": 262.2, "PBEsol": 224.9, "LDA": 226.4, "HSE06": 252.2}], "agreement": {"margin": 2.0, "all methods": {"on_each_member's_sign": {"agree": 6, "disagree": 0}, "on_each_pair's_order": {"agree": 13, "disagree": 0, "too_close_to_tell": 2}}, "r²SCAN against r²SCAN+rVV10": {"on_each_member's_sign": {"agree": 6, "disagree": 0}, "on_each_pair's_order": {"agree": 15, "disagree": 0}, "mean_difference": 8.72, "mean_absolute_difference_as_percent_of_the_mean_size": 4.1, "mean_absolute_difference_in_changes_between_members_as_percent_of_their_mean_size": 1.1}, "PBEsol against r²SCAN+rVV10": {"on_each_member's_sign": {"agree": 6, "disagree": 0}, "on_each_pair's_order": {"agree": 14, "disagree": 0, "too_close_to_tell": 1}, "mean_difference": -32.6, "mean_absolute_difference_as_percent_of_the_mean_size": 15.4, "mean_absolute_difference_in_changes_between_members_as_percent_of_their_mean_size": 5.2}, "LDA against r²SCAN+rVV10": {"on_each_member's_sign": {"agree": 6, "disagree": 0}, "on_each_pair's_order": {"agree": 14, "disagree": 0, "too_close_to_tell": 1}, "mean_difference": -33.9, "mean_absolute_difference_as_percent_of_the_mean_size": 16.0, "mean_absolute_difference_in_changes_between_members_as_percent_of_their_mean_size": 7.2}, "HSE06 against r²SCAN+rVV10": {"on_each_member's_sign": {"agree": 6, "disagree": 0}, "on_each_pair's_order": {"agree": 14, "disagree": 0, "too_close_to_tell": 1}, "mean_difference": -2.92, "mean_absolute_difference_as_percent_of_the_mean_size": 1.4, "mean_absolute_difference_in_changes_between_members_as_percent_of_their_mean_size": 3.2}}}, {"quantity": "the barrier on the lowest free path found, in meV per formula unit", "methods_and_checks": ["DFT, from structures that the learned potential PET-MAD proposed. Each semilocal functional has its own relaxations, and any other method is a single point on those of r²SCAN+rVV10. A barrier is its top over the starting state, so it leaves out the larger climb from any lower structure on the way. On a free path the rows of atoms needn't reverse in step, so its barrier depends on the cell's size. The main method is r²SCAN+rVV10. The other methods have only the saddle that is highest in the main one. Barriers have no measured values. The nearest checks against measurements follow, for r²SCAN+rVV10. The steepest slope of a uniform reversal's energy against its polarisation, in stress-free cells, against alloy films' coercive fields: 4.0 times as large on 9 values (mark 50%). This missed our marks. In clamped AlScN it's 6 times. Films switch by nuclei and moving walls. That slope's relative changes, against those of coercive fields: the changes are 39% off; 12 of 14 go the right way. This met our marks."], "members": [{"member": "Ti", "r²SCAN+rVV10": 75.2, "r²SCAN": 71.7, "PBEsol": 74.1, "LDA": 77.0, "HSE06": 71.8}, {"member": "Zr", "r²SCAN+rVV10": 75.2, "r²SCAN": 72.2, "PBEsol": 72.7, "LDA": 75.3, "HSE06": 71.7}, {"member": "Hf", "r²SCAN+rVV10": 74.3, "r²SCAN": 69.8, "PBEsol": 74.3, "LDA": 77.6, "HSE06": 69.4}, {"member": "Si", "r²SCAN+rVV10": 77.8, "r²SCAN": 74.2, "PBEsol": 77.0, "LDA": 80.2, "HSE06": 75.1}, {"member": "Ge", "r²SCAN+rVV10": 85.1, "r²SCAN": 81.3, "PBEsol": 83.5, "LDA": 86.9, "HSE06": 81.7}, {"member": "Sn", "r²SCAN+rVV10": 85.2, "r²SCAN": 81.5, "PBEsol": 83.5, "LDA": 86.8, "HSE06": 82.0}], "agreement": {"margin": 2.0, "all methods": {"on_each_member's_sign": {"agree": 6, "disagree": 0}, "on_each_pair's_order": {"agree": 10, "disagree": 1, "too_close_to_tell": 4}}, "r²SCAN against r²SCAN+rVV10": {"on_each_member's_sign": {"agree": 6, "disagree": 0}, "on_each_pair's_order": {"agree": 10, "disagree": 0, "too_close_to_tell": 5}, "mean_difference": -3.68, "mean_absolute_difference_as_percent_of_the_mean_size": 4.7, "mean_absolute_difference_in_changes_between_members_as_percent_of_their_mean_size": 9.8}, "PBEsol against r²SCAN+rVV10": {"on_each_member's_sign": {"agree": 6, "disagree": 0}, "on_each_pair's_order": {"agree": 11, "disagree": 0, "too_close_to_tell": 4}, "mean_difference": -1.28, "mean_absolute_difference_as_percent_of_the_mean_size": 1.6, "mean_absolute_difference_in_changes_between_members_as_percent_of_their_mean_size": 18.1}, "LDA against r²SCAN+rVV10": {"on_each_member's_sign": {"agree": 6, "disagree": 0}, "on_each_pair's_order": {"agree": 11, "disagree": 0, "too_close_to_tell": 4}, "mean_difference": 1.83, "mean_absolute_difference_as_percent_of_the_mean_size": 2.3, "mean_absolute_difference_in_changes_between_members_as_percent_of_their_mean_size": 21.2}, "HSE06 against r²SCAN+rVV10": {"on_each_member's_sign": {"agree": 6, "disagree": 0}, "on_each_pair's_order": {"agree": 11, "disagree": 0, "too_close_to_tell": 4}, "mean_difference": -3.52, "mean_absolute_difference_as_percent_of_the_mean_size": 4.5, "mean_absolute_difference_in_changes_between_members_as_percent_of_their_mean_size": 13.7}}}, {"quantity": "the polarisation that reverses by the layered hexagonal structure, in μC/cm²", "methods_and_checks": ["DFT, from structures that the learned potential PET-MAD proposed. Each semilocal functional has its own relaxations, and any other method is a single point on those of r²SCAN+rVV10. The nearest checks against measurements follow, for r²SCAN+rVV10. The polarisation, against the remanent one of AlScN, AlBN, AlYN, AlGdN, GaScN and ZnMgO films: 7% off on 15 values (mark 10%); the changes are 37% off; 6 of 6 go the right way. This met our marks."], "members": [{"member": "Ti", "r²SCAN+rVV10": 131.6, "r²SCAN": 131.6, "PBEsol": 130.3, "LDA": 132.0}, {"member": "Zr", "r²SCAN+rVV10": 126.4, "r²SCAN": 126.3, "PBEsol": 125.2, "LDA": 126.9}, {"member": "Hf", "r²SCAN+rVV10": 126.8, "r²SCAN": 126.7, "PBEsol": 125.7, "LDA": 127.6}, {"member": "Si", "r²SCAN+rVV10": 137.8, "r²SCAN": 137.5, "PBEsol": 136.7, "LDA": 138.9}, {"member": "Ge", "r²SCAN+rVV10": 137.1, "r²SCAN": 136.8, "PBEsol": 136.0, "LDA": 138.2}, {"member": "Sn", "r²SCAN+rVV10": 133.4, "r²SCAN": 133.1, "PBEsol": 132.5, "LDA": 134.7}], "agreement": {"margin": 0.3, "all methods": {"on_each_member's_sign": {"agree": 6, "disagree": 0}, "on_each_pair's_order": {"agree": 15, "disagree": 0}}, "r²SCAN against r²SCAN+rVV10": {"on_each_member's_sign": {"agree": 6, "disagree": 0}, "on_each_pair's_order": {"agree": 15, "disagree": 0}, "mean_difference": -0.183, "mean_absolute_difference_as_percent_of_the_mean_size": 0.1, "mean_absolute_difference_in_changes_between_members_as_percent_of_their_mean_size": 2.6}, "PBEsol against r²SCAN+rVV10": {"on_each_member's_sign": {"agree": 6, "disagree": 0}, "on_each_pair's_order": {"agree": 15, "disagree": 0}, "mean_difference": -1.12, "mean_absolute_difference_as_percent_of_the_mean_size": 0.8, "mean_absolute_difference_in_changes_between_members_as_percent_of_their_mean_size": 2.6}, "LDA against r²SCAN+rVV10": {"on_each_member's_sign": {"agree": 6, "disagree": 0}, "on_each_pair's_order": {"agree": 15, "disagree": 0}, "mean_difference": 0.867, "mean_absolute_difference_as_percent_of_the_mean_size": 0.7, "mean_absolute_difference_in_changes_between_members_as_percent_of_their_mean_size": 7.4}}}]}